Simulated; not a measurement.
{"formula": "C15H9BrCrO3", "space_group": "P-1", "property": "relaxed structure and formation energy", "method": {"name": "r²SCAN+rVV10", "program": "dft", "known_error": "On molecular and organic crystals with hydrogen in our tests, none with a Hubbard U, it put 14 formation energies 0.1 eV per atom below their measured enthalpies, and made volumes 5% too small, on average. Its competing phases and elements may have used any of our builds. Put on one zero, their energies agreed within 0.13 meV per atom in nine of ten, but about one magnetic run in fifty ended in another state."}, "notes": ["The hull is built from a list of measured and predicted phases of these elements, in the same method. Most of those were relaxed by a learned potential and then loosely by DFT, which in a few left the potential's cell as it was.", "In our tests the cohesive energies of 22 transition metals missed by 0.4 eV per atom on average, and a compound carries its elements' errors in proportion.", "The formation energy leaves out zero-point energy, which matters with so much hydrogen.", "The cohesive energy is relative to free atoms, and not to free molecules.", "An organic compound can lie far above the hull and still keep, since its bonds change only over high barriers.", "The groups are judged by their atoms' distances, and leave out bonds to metals.", "A label such as H1 counts that element's sites, in the structure's order.", "Our list of phases has no other structure of this formula, so none was compared.", "In a crystal of molecules, the gap in r²SCAN+rVV10 was typically 35 to 45% narrower than by G₀W₀ in our tests."], "values": {"formation_energy_eV_per_atom": -0.159, "energy_above_hull_meV_per_atom": 320, "cohesive_energy_eV_per_atom": 5.35, "band_gap_eV": 2.89, "gap_is_direct": false, "least_direct_gap_eV": 2.92, "density_g_per_cm3": 1.89, "volume_Å3_per_atom": 11.18, "magnetic_order": "none", "covalent_groups_of_non_metals_per_formula_unit": {"C12H9Br": 1, "CO": 3}, "dimensions_of_bonding": 0, "is_polar": false, "nearest_neighbours_Å": {"H–C": 1.08, "C–O": 1.16, "C–C": 1.38, "Cr–C": 1.82, "C–Br": 1.9}, "neighbours": {"Cr": "9 C (3 at 1.82 and 6 at 2.21 to 2.24 Å)", "H1, H2, H3, H4, H5, H6, H7, H8 and H9": "1 C at 1.08 Å", "C1, C2 and C4": "1 O at 1.16 Å and 1 Cr at 1.82 Å (O–C–Cr 179°)", "C3, C7, C8, C11 and C15": "1 H at 1.08 Å, 2 C at 1.40 to 1.42 Å (C–C–C 120 to 121°) and 1 Cr at 2.21 to 2.23 Å", "C5, C6, C10 and C12": "1 H at 1.08 Å and 2 C at 1.38 to 1.40 Å (C–C–C 119 to 122°)", "C9": "2 C at 1.39 and 1.40 Å (122° apart) and 1 Br at 1.90 Å", "C13": "3 C (2 at 1.40 and 1 at 1.48 Å)", "C14": "3 C (1 at 1.41, 1 at 1.42 and 1 at 1.48 Å) and 1 Cr at 2.24 Å", "O1, O2 and O3": "1 C at 1.16 Å", "Br": "1 C at 1.90 Å"}, "lowest_mixture_of_other_formulas": [{"formula": "C", "share_of_atoms": 0.474}, {"formula": "CH4", "space_group": "I-43m", "share_of_atoms": 0.215, "formation_energy_eV_per_atom": -0.258, "structure_is_from": "the Materials Project"}, {"formula": "CrBr3·6H2O", "space_group": "R-3c", "share_of_atoms": 0.211, "formation_energy_eV_per_atom": -1.102, "structure_is_by_analogy": true}, {"formula": "CrO(OH)", "space_group": "Pmn2_1", "share_of_atoms": 0.092, "formation_energy_eV_per_atom": -1.982, "structure_is_from": "the Materials Project"}, {"formula": "CrBr3", "space_group": "R-3", "share_of_atoms": 0.008, "formation_energy_eV_per_atom": -1.077, "structure_is_from": "the Materials Project"}], "energy_above_that_mixture_meV_per_atom": 320}, "structure": {"cell": {"a": 7.195, "b": 7.275, "c": 14.207, "alpha": 79.5, "beta": 79.34, "gamma": 63.23}, "sites": [["Cr", "2i", 0.1716, 0.2741, 0.3322], ["H", "2i", 0.0672, 0.6804, 0.2065], ["H", "2i", 0.1362, 0.1834, 0.0339], ["H", "2i", 0.1347, 0.5152, 0.9471], ["H", "2i", 0.1693, 0.6708, 0.3669], ["H", "2i", 0.2457, 0.3697, 0.1183], ["H", "2i", 0.3211, 0.5194, 0.7827], ["H", "2i", 0.3659, 0.9586, 0.6533], ["H", "2i", 0.4548, 0.3507, 0.4358], ["H", "2i", 0.4886, 0.8054, 0.2939], ["C", "2i", 0.0661, 0.1397, 0.2773], ["C", "2i", 0.0931, 0.5719, 0.6145], ["C", "2i", 0.1941, 0.5433, 0.2359], ["C", "2i", 0.2028, 0.0862, 0.4389], ["C", "2i", 0.2171, 0.19, 0.962], ["C", "2i", 0.2153, 0.3738, 0.9129], ["C", "2i", 0.2521, 0.5377, 0.3267], ["C", "2i", 0.2954, 0.3677, 0.1861], ["C", "2i", 0.3246, 0.0091, 0.9179], ["C", "2i", 0.3206, 0.3762, 0.8206], ["C", "2i", 0.4123, 0.3578, 0.3658], ["C", "2i", 0.4277, 0.1942, 0.7778], ["C", "2i", 0.4327, 0.0058, 0.8254], ["C", "2i", 0.4587, 0.1834, 0.2247], ["C", "2i", 0.4865, 0.819, 0.6848], ["O", "2i", -0.0005, 0.9456, 0.7592], ["O", "2i", 0.2243, 0.9658, 0.5068], ["O", "2i", 0.2626, 0.475, 0.5808], ["Br", "2i", 0.3119, 0.7662, 0.9879]], "relaxed_in": "r²SCAN+rVV10", "before_relaxation": {"source": "a measured one from the Crystallography Open Database", "space_group": "P-1", "cell": {"a": 7.319, "b": 7.393, "c": 14.513, "alpha": 79.33, "beta": 78.87, "gamma": 62.07}, "sites": [["Cr", "2i", 0.1679, 0.2819, 0.3328], ["H", "2i", 0.0779, 0.6696, 0.2124], ["H", "2i", 0.1494, 0.1801, 0.0224], ["H", "2i", 0.1543, 0.4864, 0.9447], ["H", "2i", 0.1768, 0.6595, 0.359], ["H", "2i", 0.2455, 0.376, 0.1294], ["H", "2i", 0.3322, 0.4915, 0.7936], ["H", "2i", 0.3836, 0.9372, 0.6599], ["H", "2i", 0.4469, 0.3579, 0.4229], ["H", "2i", 0.4897, 0.8082, 0.281], ["C", "2i", 0.0635, 0.1446, 0.2807], ["C", "2i", 0.1019, 0.5587, 0.6149], ["C", "2i", 0.1862, 0.5472, 0.2381], ["C", "2i", 0.1985, 0.0994, 0.441], ["C", "2i", 0.2225, 0.1824, 0.9608], ["C", "2i", 0.2256, 0.3638, 0.9145], ["C", "2i", 0.2457, 0.5413, 0.3256], ["C", "2i", 0.287, 0.3718, 0.1881], ["C", "2i", 0.3293, 0.0037, 0.915], ["C", "2i", 0.3317, 0.3668, 0.8248], ["C", "2i", 0.4066, 0.3614, 0.364], ["C", "2i", 0.4374, 0.188, 0.7805], ["C", "2i", 0.4388, 0.0014, 0.8247], ["C", "2i", 0.4519, 0.1876, 0.2261], ["C", "2i", 0.4915, 0.8153, 0.6861], ["O", "2i", 0.0004, 0.9405, 0.7528], ["O", "2i", 0.2174, 0.9859, 0.5092], ["O", "2i", 0.2709, 0.4608, 0.5828], ["Br", "2i", 0.3127, 0.7646, 0.9805]]}}, "measured": ["Measured at 100 K: a = 7.319 Å, b = 7.393 Å, c = 14.513 Å, α = 79.33°, β = 78.87° and γ = 62.07° (Czerwinski et al., Acta Crystallographica C, 2003; COD 2013697). The relaxed volume is 4.2% smaller. In the measured cell, the relaxed fractional coordinates put every atom but H within 0.15 Å of its measured place, and every H within 0.23 Å. A measured place of H is often rough, above all where it was found with X-rays, which hardly see H and put it too near the atom that it is bonded to."], "notes_on_the_results": {"notes": ["DFT reaches this structure both by itself and after a learned potential has taken the relaxation's first steps. No distortion of lower symmetry was looked for, except any that an order of spins or orbitals brings, so the crystal may be unstable against one.", "The strongest bonds, judged by their lengths, form separate CrH₉C₁₅O₃Br groups, and the shortest contact between those is H–H at 2.20 Å. Between atoms other than H it is O–O at 3.07 Å.", "The formation energy is relative to antiferromagnetic bcc Cr, H₂ molecules, graphite, O₂ molecules and solid Br₂.", "No moments survive from a start with parallel spins.", "The band gap is indirect, from the zone-boundary point k = (0, 0.5, 0.5) to Γ. The least direct gap lies at Γ. Here k is in the reciprocal axes of the conventional cell."]}, "run_times": {"relaxation_and_ground_state": ["The learned potential PET-OMat, first guess at the structure, which DFT may not use (58 atoms): 23 s on 4 vCPUs (AMD EPYC).", "r²SCAN+rVV10 single point, 2 runs (58 atoms, 18 k-points, spin-polarised): 26 to 30 s each on 16 vCPUs (Intel Xeon).", "r²SCAN+rVV10 relaxation, 4 runs (58 atoms): from 15 s (18 k-points, 2 steps) to 2.3 min (18 k-points, 15 steps) on 16 vCPUs (Intel Xeon), summing to 4.1 min.", "r²SCAN+rVV10 single point with band energies, 2 runs (58 atoms, 18 k-points): 14 s (bands at 14 k-points) and 46 s (bands at 53 k-points) on 16 vCPUs (Intel Xeon).", "Together these used 98 vCPU-minutes."]}}